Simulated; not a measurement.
{"formula": "ZnV2O6", "space_group": "Pbcn", "property": "relaxed structure and formation energy", "method": {"name": "r²SCAN", "program": "dft", "known_error": "On oxides and halides in our tests, it missed measured formation enthalpies by 0.07 eV per atom and volumes by 1% on average. Its competing phases and elements may have used one too. Put on one zero, their energies agreed within 0.13 meV per atom in nine of ten, but about one magnetic run in fifty ended in another state."}, "notes": ["A learned potential took the relaxation's first steps, and DFT finished it. No distortion of lower symmetry was looked for, except any that an order of spins or orbitals brings, so the crystal may be unstable against one.", "The hull is built from a list of measured and predicted phases of these elements, in the same method. Most of those were relaxed by a learned potential and then loosely by DFT, which in a few left the potential's cell as it was.", "In our tests the cohesive energies of 22 transition metals missed by 0.4 eV per atom on average, and a compound carries its elements' errors in proportion.", "A label such as O1 counts that element's sites, in the structure's order.", "The formation energy is relative to hcp Zn, bcc V and O₂ molecules.", "In our tests on thirteen oxides of pentavalent V, the gap in r²SCAN was from 13% narrower than the measured one to 30% wider, and more often wider."], "structure": {"cell": {"a": 13.515, "b": 5.589, "c": 4.778}, "sites": [["Zn", "4c", 0, 0.188, 0.25], ["V", "8d", 0.1627, 0.3158, 0.7464], ["O", "8d", 0.0837, 0.1247, 0.5988], ["O", "8d", 0.0984, 0.3997, 0.0516], ["O", "8d", 0.2467, 0.3644, 0.4046]], "relaxed_in": "r²SCAN", "before_relaxation": {"source": "a calculated one from the Materials Cloud three-dimensional crystals database, as copied in the data set Massive Atomic Diversity", "space_group": "Pbcn", "cell": {"a": 13.489, "b": 5.57, "c": 4.763}, "sites": [["Zn", "4c", 0, 0.1869, 0.25], ["V", "8d", 0.1629, 0.3174, 0.7464], ["O", "8d", 0.0835, 0.1244, 0.5999], ["O", "8d", 0.0986, 0.3999, 0.055], ["O", "8d", 0.2463, 0.3648, 0.4065]]}}, "values": {"formation_energy_eV_per_atom": -2.324, "energy_above_hull_meV_per_atom": 11, "cohesive_energy_eV_per_atom": 5.42, "band_gap_eV": 2.45, "gap_is_direct": false, "least_direct_gap_eV": 2.48, "density_g_per_cm3": 4.84, "volume_Å3_per_atom": 10.03, "magnetic_order": "none", "dimensions_of_bonding": 3, "is_polar": false, "nearest_neighbours_Å": {"V–O": 1.67, "Zn–O": 2.02}, "neighbours": {"Zn": "6 O (2 at 2.02, 2 at 2.05 and 2 at 2.20 Å) [ZnO₆ octahedron, angles 75 to 108°]", "V": "6 O (3 at 1.67 to 1.76 and 3 at 2.01 to 2.25 Å) [VO₆ octahedron, uneven bonds, angles 75 to 105°]", "O1": "1 V at 1.67 Å and 2 Zn at 2.05 and 2.20 Å", "O2": "2 V at 1.76 and 2.04 Å and 1 Zn at 2.02 Å", "O3": "3 V (1 at 1.76, 1 at 2.01 and 1 at 2.25 Å)"}, "shortest_distances_of_other_pairs_Å": {"V–V": 3.15, "Zn–Zn": 3.18, "Zn–V": 3.31}, "lowest_mixture_of_other_formulas": [{"formula": "Zn2V2O7", "space_group": "C2/c", "share_of_atoms": 0.611, "formation_energy_eV_per_atom": -2.244, "structure_is_from": "the Materials Project"}, {"formula": "V2O5", "space_group": "P4/n", "share_of_atoms": 0.389, "formation_energy_eV_per_atom": -2.478, "structure_is_from": "our own calculations"}], "energy_above_that_mixture_meV_per_atom": 11}, "measured": ["Measured on ZnV2O6 (C2/m): band gap 2.09 eV (powder, diffuse reflectance).", "Measured on ZnV2O6 (C2): density 4350 kg/m³.", "Measured on ZnV2O6 (C2/m): smallest direct gap 2.6 eV (powder, diffuse reflectance).", "Measured on V2ZnO6 (C2): volume 11.07 Å³/atom (diffraction)."], "notes_on_the_results": {"notes": ["Through its 6 O, Zn shares edges with 2 Zn, and corners with 8 V. Through its 6 O, V shares edges with 2 V, and corners with 4 Zn and 4 V (V–O–V 132°).", "Another structure of this formula, one from the Materials Project in space group C2/m, lies 6 meV per atom below the crystal. That structure has a formation energy of −2.330 eV per atom and 11.1 Å³ per atom, and is listed with 9 atoms in its primitive cell. On its own mesh of k-points, that structure's gap is 2.7 eV in r²SCAN.", "The V₂O₅ in the mixture lies 12 meV per atom below a measured form, which is in space group Pmmn (COD 2020756).", "No moments survive from a start with parallel spins.", "The band gap is indirect, from a point near k = (0.01, 0.16, 0) to a point near k = (0, 0.34, 0). At their nearest, the two edges' k-points lie 0.20 Å⁻¹ apart. The least direct gap lies at a point near k = (0, 0.25, 0). Here k is in the reciprocal axes of the conventional cell."]}, "run_times": {"relaxation_and_ground_state": ["The learned potential PET-OMat, first guess at the structure, which DFT may not use (36 atoms): 13 s on 4 vCPUs (AMD EPYC).", "r²SCAN single point, 2 runs (36 atoms): 19 s (24 k-points, spin-polarised) and 24 s (100 k-points) on 4 vCPUs (AMD EPYC 9R45).", "r²SCAN relaxation (36 atoms, 24 k-points, 8 steps): 42 s on 4 vCPUs (Intel Xeon 6975P-C).", "r²SCAN single point with band energies (36 atoms, 24 k-points, bands at 78 k-points): 3 s on one H100 GPU.", "r²SCAN single point with band energies, 3 runs (36 atoms, 24 k-points): from 14 s (bands at 12 k-points) to 60 s (bands at 20 k-points) on 4 vCPUs, summing to 2.1 min.", "Together these used 15 vCPU-minutes and 3 s of an H100."]}}